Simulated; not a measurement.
{"step": "Cu(hfac)2* + H* → Cu(hfac)* + Hhfac*", "abbreviations": {"Hhfac": "hexafluoroacetylacetone (enol), C5H2O2F6", "hfac": "hexafluoroacetylacetonate, C5HO2F6"}, "face": "θ-CuAl₂(101)", "about": "Part of a network of reactions for the thermal atomic layer deposition of CuAl2 on itself. The slab was cut from the crystal at rev-vdW-DF2's lattice (a = 6.044, c = 4.870 Å), and is 6.3 Å thick, with its lowest 42% of atoms held and Al and Cu outermost. In rev-vdW-DF2 its surface energy is 20% above that of the lowest face that was tried, (001), at chemical potentials midway between those of the film's equilibria with its two neighbouring solids. In rev-vdW-DF2's tests of this slab with Cl, CO and an adatom, a finer k-mesh than the energies' moved an energy of adsorption by up to 0.03 eV (2.5%), a wider cell (where the site was the same) by 0.01 eV (1.1%), and more held layers by 0.11 eV (10.4%), where the percentages are of those energies' mean size. By rev-vdW-DF2's static energies this ending would take up more Al even at the film's Al-poor limit, so a lone fragment here binds to a face that would probably be partly covered. The film is taken to be this form of the crystal, though it may grow in another, or be amorphous.", "method": "Plane-wave PAW DFT in our DFT code. rev-vdW-DF2 made the structures and vibrations, from starts that learned potentials proposed, and r²SCAN+rVV10, optB88-vdW and RPBE are single points on those structures. optB88-vdW is close kin to rev-vdW-DF2, so their agreement shows little, and RPBE has no dispersion, so it binds large fragments too weakly. A star marks what is adsorbed. Each fragment is alone in its cell on a clean face, where a film that grows is crowded and rough. Energies are electronic, with no zero-point energy unless they say so. The slab is Al64Cu32, with its lowest 40 atoms held, in a cell of 1.88 nm² by 25 Å, with a dipole correction. Its k-mesh is 2×2 shifted for structures and 2×2 shifted for energies, which are extrapolated from a Gaussian smearing of 0.2 eV. Each energy had a search for lower electronic states. rev-vdW-DF2's also tested for a magnet, and the other methods have spin only where it found one. Wavenumbers are with the slab held still, so by the reduced mass the stretch of a bond to one of its atoms is too low, by up to about half where that atom is much the lighter. Reactants and products are each at their lowest found, and apart, from runs that aren't among those timed here. For a metal complex that any cycle doses, a whole silane, H2, O2, O3 and N2O, that is only among the forms in which it lands from the gas. Atoms count as bonded within 1.22 times the sum of their covalent radii plus 0.1 Å, and hollows of different stacking aren't told apart.", "search": "The learned potential PET-MAD began 64 scans, and refined the lowest. Another learned potential climbed from 32 copies of the lowest tops. A second search began from a low pose of Cu(hfac)2* that DFT had relaxed. DFT tried 6 of the lowest paths, and a lower one may exist. Moves between sites and conformers are taken to be faster than the step. One calculator jumped between all these structures, which is the likely cause of any warning on its trajectory's energy.", "known_errors": ["Against 15 barriers of small molecules on Ru, Rh, Ir and NiAl, derived from measurements (three are those of functionals that match molecular beams, one of them RPBE), the mean absolute error was 0.41 eV (46% of the mean size) in rev-vdW-DF2, 0.50 (55%) in r²SCAN+rVV10, 0.35 (39%) in optB88-vdW and 0.16 (18%) in RPBE. On average rev-vdW-DF2 put the 7 from the gas 0.56 eV (77%) too low, the 5 splittings on the surface 0.29 eV (31%) too low and the 3 recombinations 0.28 eV (22%) too high. In rev-vdW-DF2, 29 differences between them of over 0.2 eV (0.87 on average) were 58% off, and 86% had the right sign. So rev-vdW-DF2 missed our pass mark (0.2 eV and 25%, with differences under 50% off and 85% right in sign). RPBE met it. Trends between faces are barely tested. No measured case had a halogen, a precursor or a large ligand, or was on Mo or a silicide.", "In all 26 whole reactions that were checked against tabulated enthalpies (of metal halides, carbonyls and RuO₄), all four methods put the way from the gaseous precursor to the film too far uphill, by a mean 1.6 to 1.9 eV a molecule (47% to 57% of the mean size). Their spread doesn't show this error, and how it's shared among the steps is unknown.", "A random 162 steps were searched again on PET-MAD alone, about three times as hard and from another seed. In rev-vdW-DF2 its top was over 0.1 eV lower (about 14% of a typical barrier) in 24, and that much higher in 11. Only 10 of the lower ones were converged saddles that lead to the products, and those were at most 0.5 eV lower.", "As a test of the program alone, VASP made r²SCAN+rVV10 single points on the same structures for 1099 steps of smaller fragments without spin. Its barriers differed from our DFT code's by a mean 0.004 eV (0.6% of their mean size), and by at most 0.03."], "outcome": "On the lowest proposed path DFT couldn't converge this step's saddle, so the barrier is only an estimate, which may be too high or too low. The top is no stationary point: DFT relaxed it with its reacting coordinates held where PET-MAD's path was highest, and with springs on any other bond within the adsorbate that was about to part. Its distances from the slab were held too, as a first relaxation slid away from that point or was otherwise unsound. ", "reaction_energy_eV": {"rev-vdW-DF2": -0.94, "r²SCAN+rVV10": -1.08, "optB88-vdW": -0.8, "RPBE": -0.37, "range": "0.71 eV, 89% of their mean size (0.28 eV without RPBE)", "signs": "agree"}, "in_rev-vdW-DF2": {"apart": {"Cu(hfac)2*": "Cu to 4 Al and 1 Cu; O to 1 Al (×2); O to 1 Al and 1 Cu", "H*": "H to 1 Al and 1 Cu", "Cu(hfac)*": "Cu to 5 Al and 1 Cu; O to 1 Al (×2); C to 1 Cu", "Hhfac*": "O to 1 Al (×2); C to 1 Cu"}, "at_the_top": {"bonds_to_the_slab_Å": {"Cu1–Al(s)": [2.31, 2.49, 2.58, 2.66, 2.8], "Cu1–Cu(s)": [2.59], "O2–Al(s)": [1.88], "O7–Al(s)": [1.84], "O16–Al(s)": [1.78], "H30–Cu(s)": [1.81]}, "own_bonds_Å": {"Cu1–O2": 2.03, "O2–C3": 1.32, "C3–C4": 1.39, "C4–C6": 1.4, "C6–O7": 1.3, "C6–C8": 1.51, "C8–F9": 1.34, "C3–C12": 1.51, "C12–F15": 1.34, "O16–C17": 1.3, "C17–C18": 1.38, "C18–C20": 1.41, "C20–O21": 1.28, "C20–C22": 1.54, "C22–F23": 1.34, "C17–C26": 1.52, "C26–F27": 1.35, "C26–F28": 1.34, "C26–F29": 1.37}, "bader_charge_e": -3.19, "bader_charges_e": {"Cu1": -0.82, "O2": -1.31, "C3": 0.64, "C4": 0.01, "C6": 0.71, "O7": -1.3, "C8": 1.74, "F9": -0.63, "F10": -0.63, "F11": -0.63, "C12": 1.74, "F13": -0.62, "F14": -0.62, "F15": -0.63, "O16": -1.35, "C17": 0.72, "C18": 0.0, "C20": 0.79, "O21": -1.05, "C22": 1.75, "F23": -0.63, "F24": -0.62, "F25": -0.62, "C26": 1.74, "F27": -0.63, "F28": -0.63, "F29": -0.65}, "work_function_eV": {"clean": 4.58, "with_it": 4.74}, "d_band_centre_of_the_bonded_atoms_when_clean_eV": -3.3, "moment_of_the_cell_μB": 0.49, "largest_move_of_a_slab_atom_Å": 0.51}}, "notes": ["Whatever has over nine atoms other than H is in a wider cell than the rest. Each energy is taken against its own cell's clean slab."], "run_times": ["a search for a fragment's poses with the learned potential PET-MAD (125 atoms): 2,311 s on 16 vCPUs (AMD EPYC).", "a search for a step's saddles with the learned potential PET-MAD, 2 runs (126 atoms): 3,638 to 6,508 s each on 16 vCPUs (Intel Xeon).", "rev-vdW-DF2 search for a saddle and its ends in our DFT code, with the learned potential PET-MAD choosing the steps, 4 runs (126 atoms): 1,669 to 15,404 s each on 16 vCPUs (AMD EPYC, Intel Xeon).", "rev-vdW-DF2 relaxation of a slab in our DFT code (96 atoms): 142 s on 16 vCPUs (Intel Xeon).", "rev-vdW-DF2 single point on a slab in our DFT code, with a search for lower electronic states, 3 runs (96 to 126 atoms): 40 to 371 s each on 16 vCPUs (AMD EPYC, Intel Xeon).", "r²SCAN+rVV10 single point on a slab in our DFT code, with a search for lower electronic states, 2 runs (96 to 126 atoms): 136 to 647 s each on 16 vCPUs (Intel Xeon).", "optB88-vdW single point on a slab in our DFT code, with a search for lower electronic states, 2 runs (96 to 126 atoms): 31 to 546 s each on 16 vCPUs (AMD EPYC, Intel Xeon).", "RPBE single point on a slab in our DFT code, with a search for lower electronic states, 2 runs (96 to 126 atoms): 27 to 200 s each on 16 vCPUs (AMD EPYC, Intel Xeon).", "searches for saddles and their ends with a learned potential, and not DFT (126 atoms): 37 s on one shared H100.", "rev-vdW-DF2 relaxation of a held top in our DFT code, with the learned potential PET-MAD choosing the steps, 2 runs (126 atoms): 223 to 297 s each on 16 vCPUs (Intel Xeon).", "rev-vdW-DF2 force constants of an adsorbate by finite differences in our DFT code, 5 runs (126 atoms): 813 to 2,617 s each on 16 vCPUs (AMD EPYC, Intel Xeon)."]}